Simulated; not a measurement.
{"material": "amorphous Ba₅₀Hf₂₇Ta₂₃ oxide", "nominal_atomic_percent": {"Ba": 19.12, "Hf": 10.33, "O": 61.76, "Ta": 8.8}, "how_its_cells_were_made": "The learned potential PET-MAD-S 1.6 cooled 6 melts of about 99 atoms (starting temperature 4500 K) at 99 K/ps, with its pressure corrected to DFT's, to 45% of their starting temperature, and then to 300 K in a few ps. VASP, in r²SCAN+rVV10 without spin, then relaxed each glass's atoms and volume at 0 K. Springs kept the hot anions from pairing. So fast a quench leaves more disorder than a real glass has, and the composition may really crystallise or unmix.", "cells": 6, "density": {"method": "The volume that VASP's r²SCAN+rVV10 gave after the learned potential's quench.", "known_error": "It was 4% from the measured density (root mean square) in 45 oxide glasses and dense films.", "g_per_cm3": 6.79}, "thermal_conductivity": {"method": "Calculated by the harmonic theory of Allen and Feldman, in r²SCAN+rVV10 without spin, by our plane-wave PAW DFT code. That relaxed each cell's atoms again at its volume, to 0.003 eV/Å, and found its force constants by perturbation theory, at 500 eV and Γ. They were interpolated to 4×4×4 wavevectors, with the long-ranged forces of the Born charges. A mode's diffusivity sums its couplings to the others by the heat flux, and we gave that sum's delta function a Gaussian's standard deviation of 0.82 to 0.88 meV, which is four spacings of the lower half of the modes. The modes have Bose–Einstein statistics, and the structure is frozen at every temperature. Anharmonicity, the long free paths of sound waves, any electrons' heat and a film's interfaces are left out.", "known_error": "It usually reads low, and it failed its check on films. For about 55 bulk oxide glasses at room temperature, it gave a median 0.8 of the measured value, and 0.65 to 1.1 for eight in ten. About a quarter of those were measured as diffusivities, which we multiplied by our own heat capacities. For 19 oxide and nitride films the median was 0.8 too, but that range was 0.5 to 1.6, and it predicted the changes between one laboratory's films no better than assuming none. In–Zn and In–Ga–Zn oxides read 0.45 to 0.75, and no oxide of Hf or Zr could be checked. Other temperatures are nearly unchecked, and the cold values can be much lower still, as Si₃N₄'s was at 100 K.", "numerical_tests": "In tests on three to fourteen oxide cells each, other k-points, a higher cutoff or HSE06 moved the value at 300 K by under 2%. Twice the atoms moved Al₂O₃'s by 2%, and SiO₂'s by −1 ± 8%. VASP's force constants, with our own sum, agreed within 3% in two cells.", "cautions": ["Some of these results are doubtful; see the notes after them."], "at_300_k_w_per_m_k": 0.489, "its_standard_error_over_the_cells": 0.01, "by_cell_at_300_k_w_per_m_k": {"1": 0.446, "2": 0.474, "3": 0.495, "4": 0.546, "5": 0.468, "6": 0.509}, "thermal_diffusivity_at_300_k_mm2_per_s": 0.253, "by_temperature_w_per_m_k": {"100 K": 0.301, "150 K": 0.374, "200 K": 0.426, "250 K": 0.463, "300 K": 0.489, "400 K": 0.522, "500 K": 0.54, "600 K": 0.551}, "notes_on_the_results": {"cautions": ["In cells 4 and 6, some interpolated modes away from Γ are imaginary, and are left out."]}}, "minimum_thermal_conductivity": {"method": "Cahill and Pohl's formula, for comparison, with the speeds of sound from Voigt's averages of VASP's r²SCAN+rVV10 elastic constants. For those a learned potential proposed how the ions follow a strain.", "known_error": "For about 75 oxides and nitrides, the value at 300 K was a median 1.0 times the measured one, and 0.7 to 1.6 for eight in ten. Such cells' Young's moduli average about a fifth under the measured ones, so the speeds are probably a tenth low.", "longitudinal_and_transverse_speeds_km_per_s": [3.62, 1.84], "at_300_k_w_per_m_k": 0.58, "at_high_temperature_w_per_m_k": 0.61}, "thermodynamics": {"method": "Our harmonic sums over the same r²SCAN+rVV10 modes of our DFT code, at constant volume.", "known_error": "They weren't checked against measurements. They leave out anharmonicity, expansion, the glass transition and the configurational entropy.", "heat_capacity_j_per_g_k": {"100 K": 0.15, "150 K": 0.201, "200 K": 0.238, "250 K": 0.265, "300 K": 0.284, "400 K": 0.309, "500 K": 0.323, "600 K": 0.332}, "vibrational_entropy_at_300_k_j_per_k_and_mole_of_atoms": 25.9, "zero_point_energy_mev_per_atom": 57.4}, "vibrations": {"method": "Our sums over the same harmonic r²SCAN+rVV10 modes and Allen–Feldman diffusivities of our DFT code, with the cells pooled. A participation ratio is 1 where all atoms share a mode's energy equally.", "known_error": "They weren't checked against measurements. In four cells of various glasses, VASP's wavenumbers agreed within about 5 cm⁻¹ (root mean square). So small a cell describes the lowest band poorly, and overstates a localised mode's participation ratio.", "columns": ["per cent of the modes", "their mean diffusivity in mm²/s", "per cent of the conductivity at 300 K", "their mean participation ratio at Γ", "per cent of the infrared intensity at Γ, by the Born charges of every cell"], "by_wavenumber_per_cm": {"0 to 50": [5.2, 0.522, 13.3, 0.23, 0.3], "50 to 100": [14.4, 0.367, 25.6, 0.26, 1.6], "100 to 150": [12.8, 0.266, 16.3, 0.3, 3.6], "150 to 200": [9.2, 0.158, 6.7, 0.32, 3.2], "200 to 250": [7.8, 0.14, 4.9, 0.29, 4.3], "250 to 300": [6.6, 0.157, 4.4, 0.26, 8.8], "300 to 350": [7.0, 0.232, 6.5, 0.27, 16.1], "350 to 400": [6.3, 0.258, 6.1, 0.27, 8.8], "400 to 450": [5.1, 0.236, 4.3, 0.22, 7.2], "450 to 500": [4.3, 0.2, 2.8, 0.17, 7.6], "500 to 550": [3.9, 0.193, 2.2, 0.14, 7.6], "550 to 600": [3.5, 0.188, 1.8, 0.14, 7.9], "600 to 650": [3.4, 0.2, 1.7, 0.14, 8.2], "650 to 700": [2.9, 0.226, 1.4, 0.16, 6.5], "700 to 750": [2.9, 0.22, 1.3, 0.15, 5.0], "750 to 800": [2.3, 0.144, 0.6, 0.11, 2.4], "800 to 850": [1.6, 0.008, 0.0, 0.04, 0.6], "850 to 900": [0.8, 0.007, 0.0, 0.04, 0.3]}}, "dielectric_response": {"method": "Perturbation theory in r²SCAN+rVV10 by our DFT code, on a shifted 2×2×2 mesh, with the ions' part from the harmonic modes at Γ. One soft mode can dominate that part in a cell, so these are medians over every cell.", "known_error": "These weren't themselves checked against measurements. In 356 oxide cells both constants were a median 2% above those of a method in VASP, whose static constant erred by about 25% against measured oxides. That one was 1.6 to 1.8 times too high for five of nine films with much La or Zr, and only 0.4 to 0.6 of the four highest measured constants, those of Nb₂O₅, SrTa₂O₆, LaLuO₃ and a bismuth borate.", "electronic_dielectric_constant": 3.55, "static_dielectric_constant": 14.7, "mean_born_charges_e": {"Ba": 2.76, "Hf": 4.5, "O": -2.27, "Ta": 4.65}}, "run_times": ["r²SCAN+rVV10 relaxation, perturbation theory with a field and Allen–Feldman sums in our DFT code, 6 runs (96 to 103 atoms): 723 to 1,087 s each on 16 vCPUs (AMD EPYC)."]}